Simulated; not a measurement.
{"formula": "GaSiSe3", "space_group": "P-31m", "property": "refractive index and optical absorption", "method": {"name": "r²SCAN+rVV10 by independent particles, moved to HSE06's gap, without excitons, local fields, phonons or spin–orbit coupling", "program": "dft", "known_error": "In our tests on 54 crystals with direct gaps over 1.2 eV, it missed the refractive index measured below the gap by 3% on average, while Abbe numbers were about a quarter too high, and absorption near the edge was often only half the measured."}, "notes": ["Local fields would lower the index and the absorption most for light polarised perpendicular to its layers. In our tests on four layered semiconductors, that index less the one within the layers was 0.2 to 0.6 too high, so a large birefringence may be half the real one, and a small one many times too small or of the wrong sign.", "The onsets share the error of HSE06's gap. In our tests on 150 semiconductors to which it gave 1 to 4 eV, HSE06 missed the measured gap by 0.3 eV on average, and was up to about 1 eV too narrow in ionic ones.", "Coordinates of k are in the reciprocal axes of the conventional cell.", "The remaining notes are on the crystal's structure and ground state.", "The gap in r²SCAN+rVV10 is typically 20 to 30% too narrow, by our tests."], "caution": "Some of these results are doubtful; see the notes after them.", "values": {"refractive_index_at_long_wavelengths": 2.94, "electronic_permittivity": 8.67, "refractive_index_at_589_nm": 3.47, "refractive_index_at_589_nm_by_polarisation": {"across c": 3.68, "along c": 3.02}, "birefringence_at_long_wavelengths": 0.416, "birefringence_at_589_nm": 0.666, "abbe_number": null, "onset_of_direct_absorption_at_1_per_μm_eV": 2.2, "onset_above_band_gap_eV": 0.62, "onset_of_direct_absorption_at_10_per_μm_eV": 2.35, "direct_absorption_at_589_nm_per_μm": 0.29, "efficiency_of_an_ideal_solar_cell_0.5_μm_thick_by_direct_absorption_percent": 13.2}, "structure": {"cell": {"a": 6.315, "c": 6.682}, "sites": [["Ga", "2c", "1/3", "2/3", 0], ["Si", "2e", 0, 0, 0.1688], ["Se", "6k", 0.3505, 0, 0.2493]], "relaxed_in": "r²SCAN+rVV10", "starting_structure": "a calculated one from the Alexandria database"}, "ground_state": {"method": "r²SCAN+rVV10", "program": "dft", "energy_above_hull_meV_per_atom": 58, "magnetic_order": "none"}, "notes_on_the_results": {"notes": ["Every transition is moved up by 0.46 eV, which makes the least direct gap 1.98 eV, as in HSE06. The band gap in HSE06 is 1.58 eV, and without phonons nothing is absorbed between the two.", "The transition across r²SCAN+rVV10's least direct gap, at a point near k = (0.64, −0.28, 0.27), is forbidden or nearly so: its Kane energy 2|p|²/m is under 0.01 eV. The first transition at that point whose mean Kane energy is 1 eV or more lies 1.10 eV higher.", "The polarisations' onsets lie close together: their spread, from where one reaches 1 per μm to where all do, is 0.02 eV.", "Up to 9 eV, the mean ε₂, smoothed by 0.1 eV, has peaks of 5.3 at 2.6 eV, 13 at 4.4 eV and 13 at 6.5 eV.", "Light of 589 nm lies above the direct gap, so the index there is the real part of a complex one, which we haven't tested and which can change fast with the wavelength. The mean index rises by 0.3935 from 656 to 486 nm, for an Abbe number of 6.3, which doesn't count, since the crystal absorbs at or near those wavelengths.", "Sunlight (AM1.5G) offers 26.2 mA/cm² above the band gap of 1.58 eV, of which a film 500 nm thick on a mirror, with no reflection at its front, absorbs 11.4 by direct transitions. With only the radiative loss of a perfect absorber with that gap, a film's efficiency would be 13.2%. With so indirect a gap a real film also absorbs with a phonon's help, as silicon does, and could be far more efficient."]}, "run_times": {"this_property": ["HSE06 single point with band energies (10 atoms, 81 k-points, bands at 5 k-points): 30 s on 16 vCPUs (AMD EPYC).", "r²SCAN+rVV10 single point with independent-particle optics (10 atoms, 81 k-points, 109 bands, k·p interpolation between the k-points): 40 s on 4 vCPUs (AMD EPYC).", "r²SCAN+rVV10 single point with independent-particle optics (10 atoms, 81 k-points, 1 k-point for the optics, 18 empty bands): 16 s on 4 vCPUs (AMD EPYC).", "Together these used 12 vCPU-minutes."]}}